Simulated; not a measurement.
{"formula": "CuAl3P2Se2", "space_group": "P-4m2", "property": "thermal expansion", "method": {"name": "the quasi-harmonic approximation to first order (Grüneisen's relation), by finite displacements in r²SCAN", "program": "The DFT code for the forces and stresses, with our own scripts for the phonons and their sums", "known_error": "In our test of r²SCAN on 31 insulators without moments, mostly simple and all bonded in three dimensions, the mean coefficient near 300 K was typically 9% from the measured one, and nine in ten were within 20%, while the seven whose axes were compared, all uniaxial, were typically 1 × 10⁻⁶/K off along an axis and 4 at worst, which a crystal that expands more may exceed."}, "notes": ["The phonons are frozen waves at 6 special wavevectors, in supercells of up to 32 atoms, with the crystal pulled and pushed by up to 0.8%.", "The modes and the stiffness are kept as at 0 K, so above 300 K a real crystal's coefficient usually rises further than these do.", "The full quasi-harmonic approximation, which lets the crystal soften as it swells and here, as a simplification, takes each frequency as a straight line in the strain, tends to overshoot in insulators.", "The listed modes are at the volume of 0 K, and their Grüneisen parameters are for pressure from all sides. A single mode's is less sure than a group's, above all at a low frequency.", "Left out are defects, melting and other changes of phase, and any anharmonicity beyond the modes' shift with strain.", "A mean coefficient is over the directions, and at one temperature unless a range is named. The bulk moduli are Reuss's bound. Those at 0 and 300 K are the static lattice's at those temperatures' volumes, so they have only the softening that comes from swelling. The modes are grouped by frequency, and their Grüneisen parameters are weighted by heat capacity. Those, the thermal pressures and any compliances are at the volume of 0 K with zero-point motion, and the mean coefficient is the thermal pressure over three times the modulus there.", "Wavevectors q are in the reciprocal axes of the conventional cell.", "The remaining notes are on the crystal's structure and ground state.", "r²SCAN puts Cu's and Ag's filled d levels too high, so such a compound's gap is typically 0.6 to 1.1 eV too narrow, and can close."], "values": {"mean_linear_expansion_at_300_K_1e-6_per_K": 5.9, "expansion_by_axis_at_300_K_1e-6_per_K": {"a": 4.1, "b": 4.1, "c": 9.3}, "thermal_pressure_by_axis_at_300_K_MPa_per_K": {"a": 1.3, "b": 1.3, "c": 1.5}, "compliances_at_0_K_per_TPa": {"S11 + S12": 8.87, "S13": -4.86, "S33": 14.3}, "mean_linear_expansion_by_temperature_1e-6_per_K": {"100 K": 1.9, "200 K": 4.7, "300 K": 5.9, "400 K": 6.4, "500 K": 6.6, "700 K": 6.9, "1000 K": 7.0, "1300 K": 7.1}, "mean_linear_expansion_from_300_to_1000_K_1e-6_per_K": 6.7, "fully_quasi_harmonic_expansion_at_300_K_1e-6_per_K": 6.0, "mean_gruneisen_parameter_at_300_K": 0.82, "mean_frequency_by_third_of_the_modes_cm-1": {"lowest": 104, "middle": 229, "highest": 404}, "gruneisen_parameter_by_third_of_the_modes": {"lowest": 0.0, "middle": 1.3, "highest": 1.3}, "part_of_mean_expansion_by_third_of_the_modes_1e-6_per_K": {"lowest": 0.0, "middle": 3.3, "highest": 2.6}, "thermal_pressure_at_300_K_MPa_per_K": 1.4, "zero_point_swelling_percent_of_volume": 0.49, "volume_at_300_K_Å3_per_atom": 21.22, "density_at_300_K_g_per_cm3": 3.56, "static_bulk_modulus_GPa": 81, "bulk_modulus_at_0_K_GPa": 80, "bulk_modulus_at_300_K_GPa": 79, "heat_capacity_at_constant_pressure_at_300_K_J_per_K_mol_atoms": 21.8, "specific_heat_at_300_K_J_per_g_K": 0.48, "calculated_wavevectors": [{"at": "q = (0, 0, 1/4)", "percent_of_zone": 6.2, "modes_as_cm-1_and_gruneisen_parameter": [[27, -0.1], [27, -0.1], [41, 1.4], [62, -0.8], [62, -0.8], [99, -0.3], [99, -0.3], [116, 1.7], [141, -0.7], [141, -0.7], [161, 2.2], [186, 2.65], [186, 2.65], [206, 1.35], [294, 1.04], [322, 1.62], [322, 1.62], [410, 1.45], [410, 1.45], [414, 0.89], [427, 1.23], [427, 1.23], [453, 0.94], [483, 0.95]]}, {"at": "q = (1/4, 0, 1/4)", "percent_of_zone": 25.0, "modes_as_cm-1_and_gruneisen_parameter": [[47, -0.8], [62, 0.0], [68, -0.1], [70, -1.0], [100, -0.7], [105, 0.2], [134, 1.3], [137, -0.7], [153, 1.6], [168, 1.4], [185, 2.75], [194, 1.22], [200, 1.74], [231, 0.76], [290, 1.04], [324, 1.6], [348, 1.42], [378, 1.05], [409, 1.28], [412, 1.42], [424, 1.27], [427, 1.23], [436, 1.11], [455, 1.04]]}, {"at": "q = (1/2, 0, 1/4)", "percent_of_zone": 12.5, "modes_as_cm-1_and_gruneisen_parameter": [[50, -1.4], [72, 0.0], [80, -0.9], [80, -0.3], [114, -0.9], [124, -0.8], [128, -0.1], [139, 0.5], [163, 2.5], [171, 1.02], [184, 2.89], [204, 1.92], [225, 1.08], [282, 0.76], [305, 0.81], [326, 1.57], [366, 1.07], [381, 1.12], [401, 1.34], [408, 1.37], [416, 1.35], [420, 1.36], [421, 1.21], [428, 1.26]]}, {"at": "q = (1/4, 1/4, 1/4)", "percent_of_zone": 25.0, "modes_as_cm-1_and_gruneisen_parameter": [[61, -0.2], [74, 0.1], [80, -0.1], [106, -0.4], [120, -0.1], [140, 0.1], [151, 1.4], [162, 1.9], [175, 0.89], [180, 0.21], [194, 1.79], [201, 2.11], [211, 0.95], [236, 0.84], [285, 1.13], [337, 1.45], [350, 1.42], [362, 1.1], [386, 1.32], [407, 1.32], [412, 1.43], [423, 1.34], [425, 1.29], [454, 1.04]]}, {"at": "q = (1/2, 1/4, 1/4)", "percent_of_zone": 25.0, "modes_as_cm-1_and_gruneisen_parameter": [[62, -0.5], [82, 0.1], [86, -0.1], [116, -0.5], [134, -0.3], [154, 0.5], [161, 0.4], [166, 1.3], [173, 0.86], [181, 0.78], [192, 1.85], [206, 2.09], [238, 1.1], [261, 0.96], [304, 0.88], [343, 1.38], [355, 1.26], [362, 1.31], [396, 1.47], [398, 1.26], [406, 1.39], [413, 1.43], [422, 1.28], [431, 1.21]]}, {"at": "q = (1/2, 1/2, 1/4)", "percent_of_zone": 6.2, "modes_as_cm-1_and_gruneisen_parameter": [[61, -0.8], [90, 0.0], [90, 0.0], [126, -0.9], [140, -0.4], [167, -0.1], [170, 1.14], [170, 1.14], [186, 0.55], [186, 0.55], [188, 1.32], [210, 2.27], [253, 1.2], [265, 1.24], [341, 1.05], [349, 1.27], [349, 1.27], [383, 1.58], [394, 0.94], [394, 0.94], [405, 1.4], [405, 1.57], [405, 1.57], [412, 1.51]]}]}, "structure": {"cell": {"a": 3.891, "c": 11.126}, "sites": [["Cu", "1a", 0, 0, 0], ["Al", "1d", 0, 0, 0.5], ["Al", "2f", 0.5, 0.5, 0.2558], ["P", "2g", 0, 0.5, 0.3773], ["Se", "2g", 0, 0.5, 0.8731]], "relaxed_in": "r²SCAN", "starting_structure": "a calculated one, made by putting other elements into a structure from the Materials Project or the Crystallography Open Database and relaxing it with the learned potential PET-OMat"}, "ground_state": {"method": "r²SCAN", "program": "dft", "energy_above_hull_meV_per_atom": 6, "magnetic_order": "none"}, "notes_on_the_results": {"notes": ["As a check, another set that samples the zone more coarsely (6 special wavevectors, in supercells of up to 32 atoms) gives a mean coefficient of 5.8 × 10⁻⁶/K and a mean Grüneisen parameter of 0.81, both at 300 K. Along an axis the two sets' coefficients differ by up to 0.2 × 10⁻⁶/K. Both sets were chosen by the learned potentials PET-OMAD and PET-MAD, which give 4.8 and 6.3 × 10⁻⁶/K for the mean coefficient at 300 K, on structures that the potentials relaxed and DFT didn't.", "In the coarser set of wavevectors, the Grüneisen parameters of the groups of modes differ by up to 0.03, and their mean frequencies by up to 1%.", "Modes with a negative Grüneisen parameter cancel 12% of what the rest adds to the mean coefficient. In the coarser set that share is 12%.", "In DFT the crystal has no imaginary mode at the wavevectors that were calculated for these numbers, near the volume that zero-point motion gives it. It is stable throughout the zone in the learned potentials PET-OMAD, PET-MAD and PET-OMat, on structures that the potentials relaxed and DFT didn't.", "A separate calculation of its harmonic spectrum, by frozen waves, found no imaginary mode at its own wavevectors."]}, "run_times": {"this_property": ["The learned potential PET-OMAD, relaxation, and quasi-harmonic phonons in supercells (8-atom unit cell): 90 s on 4 vCPUs (AMD EPYC).", "The learned potential PET-MAD, relaxation, and quasi-harmonic phonons in supercells (8-atom unit cell): 2.2 min on 4 vCPUs (AMD EPYC).", "The learned potential PET-OMat, relaxation, and quasi-harmonic phonons in supercells (8-atom unit cell): 86 s on 4 vCPUs (AMD EPYC).", "r²SCAN single point (8 atoms, 128 k-points): 10 s on 4 vCPUs (AMD EPYC).", "r²SCAN single point, 15 runs (8 atoms, 128 k-points): 12 to 25 s each on 4 vCPUs (Intel Xeon), summing to 4.0 min.", "r²SCAN single point, 364 runs: from 7 s (16 atoms, 64 k-points) to 74 s (32 atoms, 48 k-points) on 16 vCPUs, summing to 3.4 h.", "Together these used 55 vCPU-hours."]}}